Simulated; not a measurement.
{"formula": "Ti2FePt9", "space_group": "P4/mmm", "property": "plasma frequency and Fermi velocity", "method": {"name": "r²SCAN", "program": "The DFT code and BoltzTraP2 26.3.1", "known_error": "In our tests on 28 metals, its plasma frequencies missed the measured ones by 13% in the median and were mostly too high, most of all in the magnets Fe and FeSn, at 1.7 and 2.6 times the measured."}, "notes": ["BoltzTraP2 interpolated the bands from 1815 irreducible k-points. The sums over the Fermi surface are at 300 K, without spin–orbit coupling, averaged over magnetic domains. The plasma frequency is Drude's, unscreened. All electrons are taken to have one mean free path λ, which isn't calculated. Correlations that make electrons heavier are left out.", "These are the figures of the magnetic order that is given, and can change much with that order.", "The remaining notes are on the crystal's structure and ground state.", "r²SCAN can give a metal moments that are too large, or that the real one lacks, and can choose the wrong order."], "structure": {"cell": {"a": 3.907, "c": 11.732}, "sites": [["Ti", "2g", 0, 0, 0.3291], ["Fe", "1a", 0, 0, 0], ["Pt", "1c", 0.5, 0.5, 0], ["Pt", "2e", 0, 0.5, 0.5], ["Pt", "2h", 0.5, 0.5, 0.3338], ["Pt", "4i", 0, 0.5, 0.1678]], "relaxed_in": "r²SCAN", "starting_structure": "a calculated one from the Alexandria database"}, "values": {"plasma_frequency_eV": 2.64, "rms_fermi_velocity_1e5_m_per_s": 3.24, "resistivity_times_mean_free_path_1e-16_ohm_m2": 25.6, "lowest_plasma_frequency_eV": 2.48, "highest_plasma_frequency_eV": 2.71, "resistivity_times_mean_free_path_along_best_axis_1e-16_ohm_m2": 24.5, "resistivity_times_mean_free_path_along_worst_axis_1e-16_ohm_m2": 28.0}, "ground_state": {"method": "r²SCAN", "program": "dft", "energy_above_hull_meV_per_atom": 0, "magnetic_order": "antiferromagnetic"}, "notes_on_the_results": {"notes": ["The plasma frequency is 2.71 eV in the ab plane and 2.48 along c, with a root mean square of 2.64. On their own k-mesh, these sums have 0.38 states per eV and atom at the Fermi level.", "The resistivity times λ is 24.5 × 10⁻¹⁶ Ω m² in the ab plane and 28.0 along c, with a harmonic mean of 25.6."]}, "run_times": {"this_property": ["r²SCAN single point with band energies, 23 runs (24 atoms, 320 k-points, spin-polarised): from 66 s (bands at 49 k-points) to 6.7 min (bands at 227 k-points) on 16 vCPUs, summing to 54 min.", "BoltzTraP2, band interpolation and Boltzmann transport, 5 runs (24 atoms, 28 bands): from 5 s (49 irreducible k-points) to 35 s (1,815 irreducible k-points) on 4 vCPUs (AMD EPYC), summing to 66 s.", "Together these used 14 vCPU-hours."]}}